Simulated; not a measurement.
{"step": "Mo(C6H6)(CO)3* → Mo(CO)3* + C6H6*", "covered_by": "NH*, 16 in the cell, or 9.1 a nm²", "abbreviations": {"C6H6": "benzene, C6H6"}, "face": "Mo(110)", "about": "Part of a network of reactions for the thermal atomic layer deposition of Mo on itself. The slab was cut from the crystal at rev-vdW-DF2's lattice (a = 3.149 Å), and is 6.7 Å thick, with its lowest 50% of atoms held. In rev-vdW-DF2's tests of this slab with Cl, CO and an adatom, a finer k-mesh than the energies' moved an energy of adsorption by up to 0.03 eV (1.5%), a wider cell (where the site was the same) by 0.02 eV (0.8%), and more held layers by 0.02 eV (0.9%), where the percentages are of those energies' mean size. ", "method": "Plane-wave PAW DFT in our DFT code. rev-vdW-DF2 made the structures and vibrations, from starts that learned potentials proposed, and r²SCAN+rVV10, optB88-vdW and RPBE are single points on those structures. optB88-vdW is close kin to rev-vdW-DF2, so their agreement shows little. RPBE has no dispersion, so it binds large fragments too weakly, to the slab and to each other. A star marks what is adsorbed. Energies are electronic, with no zero-point energy unless they say so. PET-MAD ran with D3 dispersion. The slab is Mo100, with its lowest 50 atoms held, in a cell of 1.75 nm² by 25 Å, with a dipole correction. Its k-mesh is 2×2 shifted for structures and 3×3 for energies, which are extrapolated from a Gaussian smearing of 0.2 eV. Each energy had a search for lower electronic states. rev-vdW-DF2's also tested for a magnet, and the other methods have spin only where it found one. In a bond or a structure the slab's atoms are marked (s) and the layer's (l), and z is from the slab's highest atom under the layer alone. Atoms count as bonded within 1.22 times the sum of their covalent radii plus 0.1 Å, and hollows of different stacking aren't told apart. Wavenumbers are with the slab held still, so by the reduced mass the stretch of a bond to one of its atoms is too low, by up to about half where that atom is much the lighter. The layer is held still too, so the stretch of a heavy atom's bond to one of its light atoms can be several times too low. The layer's copies are spectators, and whatever the equation names is added to them. Every structure has that same count, which stay whole on the slab but are arranged anew, and its energy is taken against the layer alone, as its own search arranged it, which needn't be the lowest way. What is added can squeeze the spectators into the rest of a small cell, which can cost more than on a wide face at this coverage. Only a metal atom that is added, bare or in a complex, may bond to spectators, and not if one of its ligands is their like. Any other bond to one counts as another species, and so as another step. Whether such a layer would form, or last at a process's temperature, isn't tested here. Each reactant and product is at its lowest found, in a cell of its own with the whole layer. But Mo(C6H6)(CO)3* was sought by landing the free molecule, so a lower form may lie behind a barrier. A path may pass through such a form, and the values still count from the given one.", "the_layer_alone_in_rev-vdW-DF2": {"copies_by_their_bonds": {"N to 3 Mo": 11, "N to 4 Mo": 5}}, "search": "The learned potential PET-MAD began 64 scans, tried tops in 64 further arrangements of the spectators, and refined the lowest. DFT tried 2 of its lowest paths, and a lower one may exist. Moves between sites, of the spectators too, are taken to be faster than the step.", "known_errors": ["Against 15 barriers of small molecules on Ru, Rh, Ir and NiAl, derived from measurements (three are those of functionals that match molecular beams, one of them RPBE), the mean absolute error was 0.41 eV (46% of the mean size) in rev-vdW-DF2, 0.50 (55%) in r²SCAN+rVV10, 0.35 (39%) in optB88-vdW and 0.16 (18%) in RPBE. On average rev-vdW-DF2 put the 7 from the gas 0.56 eV (77%) too low, the 5 splittings on the surface 0.29 eV (31%) too low and the 3 recombinations 0.28 eV (22%) too high. In rev-vdW-DF2, 29 differences between them of over 0.2 eV (0.87 on average) were 58% off, and 86% had the right sign. So rev-vdW-DF2 missed our pass mark (0.2 eV and 25%, with differences under 50% off and 85% right in sign). RPBE met it. Trends between faces are barely tested. No measured case had a halogen, a precursor or a large ligand, or was on Mo or a silicide.", "In all 26 whole reactions that were checked against tabulated enthalpies (of metal halides, carbonyls and RuO₄), all four methods put the way from the gaseous precursor to the film too far uphill, by a mean 1.6 to 1.9 eV a molecule (47% to 57% of the mean size). Their spread doesn't show this error, and how it's shared among the steps is unknown.", "That check is of clean faces. Among spectators only two values were checked, water's binding among O on Ru and CO's barrier to burning among O on Rh (with 0.44 of a layer, against the measured 0.5), and the mean absolute error was 0.18 eV (20% of the mean size) in rev-vdW-DF2, 0.33 (37%) in r²SCAN+rVV10, 0.18 (21%) in optB88-vdW and 0.27 (30%) in RPBE. These are too few for a pass.", "A lower arrangement may exist. A fragment that is no step's reactant has seldom had such a start.", "It found one for 1 of the 2 that had none.", "In 14 random cases with no spin in the narrower cells, VASP's r²SCAN+rVV10 gave the saddles' heights over their two ends within 0.008 eV of this program's on average (1.0% of their mean size), and 0.04 eV at worst."], "outcome": "On the lowest proposed path DFT couldn't converge this step's saddle, so the barrier is only an estimate, which may be too high or too low. The top is no stationary point: DFT relaxed it with its reacting coordinates held where PET-MAD's path was highest, and with springs on any other bond within the adsorbate that was about to part. Its distances from the slab were held too, as a first relaxation slid away from that point or was otherwise unsound. ", "entrance": "PET-MAD pressed the molecule through the layer onto the slab and lifted it off in several ways, and DFT relaxed only the highest point of the lowest one or two, with the height of its centre held and springs that keep its bonds from stretching far, which can raise it. A point whose layer then moved by over 0.8 Å is passed over, so the easiest way in may be lower. It lay 3.6 Å from the slab, and at -0.21 eV against the free molecule in rev-vdW-DF2. So no clear barrier over the gas was seen, but the potential may hide one further in.", "in_rev-vdW-DF2": {"apart": {"Mo(C6H6)(CO)3*": "Mo to 3 Mo; C to 3 Mo (×2); O to 2 Mo (×2); O to 1 Mo; C to 4 Mo"}, "at_the_top": {"bonds_to_the_slab_Å": {"Mo1–Mo(s)": [2.44, 2.6, 2.79, 3.0], "C14–Mo(s)": [2.09, 2.24, 2.26], "O15–Mo(s)": [2.2], "C16–Mo(s)": [2.12, 2.23, 2.35], "O17–Mo(s)": [2.21], "C18–Mo(s)": [2.18, 2.28, 2.45], "O19–Mo(s)": [2.25, 2.35, 2.42]}, "own_bonds_Å": {"C2–C4": 1.4, "C4–C6": 1.4, "C6–C8": 1.4, "C8–C10": 1.4, "C2–C12": 1.39, "C10–C12": 1.4, "Mo1–C14": 2.04, "C14–O15": 1.3, "Mo1–C16": 2.12, "C16–O17": 1.28, "Mo1–C18": 2.06, "C18–O19": 1.34}, "bader_charge_e": -2.84, "bader_charges_e": {"Mo1": 0.8, "C2": -0.02, "C4": -0.03, "C6": -0.03, "C8": -0.02, "C10": -0.03, "C12": -0.02, "C14": -0.12, "O15": -1.07, "C16": -0.02, "O17": -1.12, "C18": -0.23, "O19": -1.11}, "work_function_eV": {"the_layer_alone": 3.08, "with_it": 3.27}, "wavenumbers_cm-1": "16i 15 19 85 93 115 123 145 151 187 203 221 245 265 276 291 312 331 369 394 397 402 417 444 487 599 601 602 675 702 840 843 957 960 987 992 998 1031 1038 1078 1142 1160 1165 1210 1299 1339 1339 1465 1471 1584 1588 3056 3064 3071 3080 3085 3092", "to_the_nearest_spectators_Å": ["C10–H(l) 2.37", "O15–N(l) 2.63", "H9–H(l) 2.69"]}}, "notes": ["The clean face's top is no saddle."], "doubts": ["Some of these results are doubtful; see the notes after them."], "notes_on_the_results": {"doubts": ["On PET-MAD 14 of 112 starts of Mo(C6H6)(CO)3* on the clean face broke up, so it may split as it lands. Its state is only the lowest that stayed whole."]}, "run_times": ["a search for a fragment's layers with the learned potential PET-MAD (158 atoms): 1,638 s on 16 vCPUs (AMD EPYC).", "anneals by molecular dynamics, and relaxations with a learned potential, and not DFT (132 atoms): 91 s on one shared H100.", "relaxations with a learned potential, and not DFT (132 atoms): 2 s on one shared H100.", "rev-vdW-DF2 relaxation of a slab in our DFT code, 5 runs (132 atoms): 108 to 211 s each on 16 vCPUs (AMD EPYC, Intel Xeon).", "rev-vdW-DF2 single point on a slab in our DFT code, with a search for lower electronic states, 3 runs (132 atoms): 90 to 723 s each on 16 vCPUs (AMD EPYC).", "a search for a fragment's poses with the learned potential PET-MAD (119 atoms): 2,247 s on 16 vCPUs (AMD EPYC).", "a search for a step's saddles with the learned potential PET-MAD, 2 runs (119 to 151 atoms): 4,158 to 7,080 s each on 16 vCPUs (AMD EPYC).", "a search for a fragment's poses among spectators with the learned potential PET-MAD (151 atoms): 2,363 s on 16 vCPUs (Intel Xeon).", "rev-vdW-DF2 search for a saddle and its ends in our DFT code, with the learned potential PET-MAD choosing the steps (151 atoms): 6,211 s on 16 vCPUs (AMD EPYC).", "r²SCAN+rVV10 single point on a slab in our DFT code, with a search for lower electronic states, 2 runs (132 to 151 atoms): 503 to 575 s each on 16 vCPUs (AMD EPYC, Intel Xeon).", "optB88-vdW single point on a slab in our DFT code, with a search for lower electronic states, 2 runs (132 to 151 atoms): 181 to 189 s each on 16 vCPUs (AMD EPYC, Intel Xeon).", "RPBE single point on a slab in our DFT code, with a search for lower electronic states, 2 runs (132 to 151 atoms): 99 to 142 s each on 16 vCPUs (AMD EPYC).", "rev-vdW-DF2 relaxation of a held top in our DFT code, with the learned potential PET-MAD choosing the steps (151 atoms): 477 s on 16 vCPUs (AMD EPYC).", "a run of our DFT code that needed more memory (151 atoms): 981 s on 16 vCPUs (Intel Xeon).", "rev-vdW-DF2 single point on a slab in our DFT code, with a search for lower electronic states (151 atoms): 342 s on 32 vCPUs (AMD EPYC).", "rev-vdW-DF2 force constants of an adsorbate by finite differences in our DFT code, 4 runs (151 atoms): 1,215 to 1,541 s each on 16 vCPUs (AMD EPYC, Intel Xeon)."]}